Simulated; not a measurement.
{"material": "Cmcm Pd₃Te₂(110) on Pmmn CuTe(001)", "family": "joints between two conductors", "design": {"substrate": "CuTe", "film": "Pd3Te2", "fit": 1}, "method": "One abrupt interface between two stoichiometric slabs in vacuum, at 0 K, with the film strained to the substrate. Indices are on the axes of each space group's standard setting. Each crystal was relaxed beforehand in r²SCAN+rVV10 in VASP. The learned potential PET-MAD ranked its faces and endings, and with D3 chose the arrangement, and but for magnetic metals and some other magnets set the film's thinning and inner displacements and each slab's far face, which DFT holds as they are. r²SCAN+rVV10 in our DFT code (PAW, 480 eV, dipole correction) relaxed up to 6 Å on each side of the interface, and the same atoms of each slab alone, for up to three pairs of endings. The values are those of the pair with the highest work of separation less the cost of its two cuts, which is the potential's less what the bare slabs gain in DFT.", "check_against_measurements": {"summary": "The works were compared with published values for 30 pairs. The 6 pairs of solid elements, whose values rest on estimated surface energies, were 0.27 J/m² off (root mean square), but the 24 of a metal on a carbide, nitride or boride, mostly measured as liquid drops and then raised by 28% (the median by which the solid metals' calculated surface energies exceed their liquids' measured surface tensions), were 1.3 J/m² too high on average, and their differences hardly beat predicting none (1.15 against 1.26 J/m²). The work functions of 41 faces, nearly all of elements, were 0.31 eV off, and 0.11 eV too low on average. Works between other compounds, and the distance, are unchecked. About a fifth of the library was added after this comparison: most of its magnets, ordered alloys and semimetals, every crystal of over 24 atoms, and those with Pr, Nd or a noble gas.", "properties": {"work of separation": {"bar": "missed, with an error in a change of 1.18 J/m², against a bar of 0.45 and 1.44 for predicting no change", "least_change_taken_as_resolved": "1.45 J/m²"}, "contact potential": {"bar": "missed, with an error in a change of 0.41 eV, against a bar of 0.30 and 0.82 for predicting no change", "least_change_taken_as_resolved": "0.45 eV"}}}, "warnings": ["Nothing tests how far the two crystals would react in time, or whether this interface could be grown. Other faces, endings or oxygen contents can give very different values."], "substrate": {"formula": "CuTe", "space_group": "Pmmn", "lattice_lengths_A": [3.195, 3.984, 7.101], "face": "(001)", "cells_in_the_ending": 1, "outer_planes_before_relaxing": "Te, Cu at 1.7 Å, Cu at 2.2 Å", "on_the_relaxed_bare_face": "each element's outermost atom lies at a depth of 0.0 Å for Te and 1.6 Å for Cu", "bare_work_function_eV": 4.72}, "film": {"formula": "Pd3Te2", "space_group": "Cmcm", "lattice_lengths_A": [3.875, 12.691, 7.969], "face": "(110)", "cells_in_the_ending": 1, "outer_planes_before_relaxing": "Pd₂Te, Pd₂ at 0.9 Å, Pd₂Te at 1.6 Å, Te₂ at 2.7 Å", "on_the_relaxed_bare_face": "each element's outermost atom lies at a depth of 0.0 Å for Te and 0.8 Å for Pd", "note": "The lattice lengths are the unstrained crystal's, and the bare levels the strained film's.", "bare_work_function_eV": 4.93}, "fit": "1 cell of Pd₃Te₂(110) on 4 of CuTe(001), with [1-10] along [100], in 50.9 Å² and 72 atoms; the film is strained by +0.0% and −3.7% in the plane and +2.5% along its normal", "values": {"work_of_separation_J_per_m2": 0.55, "shortest_distance_across_A": 2.77, "contact_potential_eV": 0.21}, "standard_errors": {}, "definitions": {"work_of_separation_J_per_m2": "The energy to part the interface into two relaxed slabs, with the film still strained.", "shortest_distance_across_A": "The shortest distance between an atom of the substrate and one of the film.", "contact_potential_eV": "The film's work function less the substrate's, on the bare faces that join."}, "search": ["the learned potential PET-MAD, with D3's dispersion, relaxed 30 placings of 3 pairs of endings, and has a work of separation of 0.70 J/m² for this one", "CuTe ends, before relaxing and in one cell of its face, in Te, Cu at 1.7 Å, Cu at 2.2 Å", "Pd₃Te₂ ends, before relaxing and in one cell of its face, in Pd₂Te, Pd₂ at 0.9 Å, Pd₂Te at 1.6 Å, Te₂ at 2.7 Å"], "other_endings": ["in the same DFT with Pd₃Te₂ ending in Te₂, Pd₂Te at 1.2 Å, Pd₂ at 1.9 Å, Pd₂Te at 2.6 Å, which ranks 0.17 J/m² behind: contact potential −0.08 eV and work of separation 0.39 J/m², with a bare work function of 4.63 eV for Pd₃Te₂ and Te–Te nearest across (its joined cell's furthest atom, of Te, moved 0.33 Å)", "in the same DFT with Pd₃Te₂ ending in Te, Pd₂Te at 1.2 Å, Pd₂ at 1.9 Å, Pd₂Te at 2.6 Å (the cut goes through a plane of Te₂, and leaves it partly filled, with Te), which ranks 0.17 J/m² behind: contact potential +0.10 eV and work of separation 0.32 J/m², with a bare work function of 4.82 eV for Pd₃Te₂ and Te–Te nearest across (its joined cell's furthest atom, of Te, moved 0.49 Å)"], "bonding": "shortest distance across 2.77 Å (Pd–Te, the film's atom first); contacts within 1.17 times their covalent radii and 0.7 Å of both atoms' shortest: Pd–Te 7.9 per nm² at 2.77–2.91 Å, Te–Te 3.9 per nm² at 3.21–3.22 Å", "structure": {"cell_A": [[6.39, 0.0, 0.0], [0.0, 7.969, 0.0], [0.0, 0.0, 40.32]], "symbols": "Te Cu Cu Te Te Cu Cu Te Te Cu Cu Te Te Cu Cu Te Te Cu Cu Te Te Cu Cu Te Te Cu Cu Te Te Cu Cu Te Te Te Te Pd Pd Pd Pd Pd Pd Te Te Te Te Pd Pd Pd Pd Pd Pd Te Te Te Te Pd Pd Pd Pd Pd Pd Te Te Te Te Pd Pd Pd Pd Pd Pd Te", "substrate_atoms": 32, "positions_from_the_learned_potential_A": [[1.6, 7.96, 6.83], [1.6, 1.98, 8.49], [0.01, 7.96, 9.01], [6.39, 1.98, 10.66], [1.53, 7.97, 13.83], [1.36, 1.99, 15.47], [6.31, 7.95, 16.11], [6.36, 2.02, 17.81], [1.6, 3.97, 6.83], [1.6, 5.96, 8.49], [0.01, 3.98, 9.01], [6.39, 5.97, 10.66], [1.52, 3.98, 13.76], [1.35, 5.96, 15.46], [6.3, 3.98, 16.06], [6.35, 5.93, 17.83], [4.79, 7.96, 6.83], [4.79, 1.98, 8.49], [3.2, 7.96, 9.01], [3.19, 1.98, 10.66], [4.72, 7.97, 13.71], [5.04, 1.99, 15.27], [3.22, 0.0, 15.85], [3.24, 2.13, 17.34], [4.79, 3.97, 6.83], [4.79, 5.96, 8.49], [3.2, 3.98, 9.01], [3.19, 5.97, 10.66], [4.78, 3.97, 13.62], [5.02, 5.96, 15.26], [3.26, 4.0, 15.65], [3.23, 5.85, 17.35], [3.83, 6.11, 33.49], [3.83, 1.89, 33.49], [0.54, 4.01, 33.02], [1.52, 1.57, 32.25], [1.53, 6.43, 32.26], [3.02, 4.0, 32.03], [3.79, 0.02, 31.59], [5.37, 2.56, 31.34], [5.37, 5.45, 31.33], [6.32, 0.02, 30.86], [2.98, 5.96, 29.82], [2.97, 2.04, 29.82], [5.93, 4.0, 29.02], [0.5, 1.48, 28.62], [0.5, 6.52, 28.62], [2.04, 4.0, 28.09], [2.79, 0.01, 27.86], [4.34, 2.52, 27.36], [4.34, 5.47, 27.36], [5.26, 0.02, 27.03], [1.87, 5.99, 26.08], [1.87, 2.0, 26.08], [4.86, 4.0, 25.13], [5.79, 1.49, 24.8], [5.78, 6.51, 24.8], [0.93, 4.0, 24.27], [1.63, 0.01, 23.94], [3.24, 2.55, 23.58], [3.24, 5.45, 23.58], [4.15, 0.01, 23.3], [0.81, 5.9, 22.19], [0.81, 2.11, 22.19], [3.79, 3.99, 21.24], [4.8, 1.5, 21.2], [4.79, 6.49, 21.19], [6.22, 4.0, 20.33], [0.74, 0.02, 20.47], [2.1, 2.51, 19.82], [2.11, 5.49, 19.82], [3.23, 0.02, 19.7]], "relaxed_positions_A": [[1.6, 7.96, 6.83], [1.6, 1.98, 8.49], [0.01, 7.96, 9.01], [6.39, 1.98, 10.66], [1.54, 7.96, 13.87], [1.38, 2.0, 15.48], [6.34, 7.96, 16.13], [6.39, 2.04, 17.84], [1.6, 3.97, 6.83], [1.6, 5.96, 8.49], [0.01, 3.98, 9.01], [6.39, 5.97, 10.66], [1.53, 3.98, 13.79], [1.38, 5.96, 15.48], [6.3, 3.98, 16.04], [6.39, 5.92, 17.84], [4.79, 7.96, 6.83], [4.79, 1.98, 8.49], [3.2, 7.96, 9.01], [3.19, 1.98, 10.66], [4.69, 7.97, 13.7], [5.05, 1.98, 15.24], [3.25, 0.0, 15.9], [3.28, 2.15, 17.34], [4.79, 3.97, 6.83], [4.79, 5.96, 8.49], [3.2, 3.98, 9.01], [3.19, 5.97, 10.66], [4.81, 3.98, 13.61], [5.05, 5.98, 15.24], [3.3, 3.99, 15.63], [3.28, 5.82, 17.34], [3.8, 6.1, 33.52], [3.8, 1.89, 33.52], [0.5, 4.0, 33.05], [1.49, 1.57, 32.28], [1.49, 6.43, 32.29], [2.99, 4.0, 32.06], [3.75, 0.01, 31.61], [5.33, 2.55, 31.37], [5.33, 5.45, 31.36], [6.28, 0.01, 30.89], [2.94, 5.96, 29.85], [2.94, 2.03, 29.85], [5.9, 4.0, 29.05], [0.47, 1.48, 28.64], [0.46, 6.51, 28.64], [2.01, 4.0, 28.12], [2.75, 0.01, 27.89], [4.31, 2.52, 27.39], [4.31, 5.47, 27.38], [5.23, 0.01, 27.05], [1.84, 5.99, 26.11], [1.83, 2.0, 26.11], [4.83, 4.0, 25.16], [5.75, 1.48, 24.83], [5.75, 6.51, 24.83], [0.91, 4.0, 24.32], [1.61, 0.01, 24.03], [3.23, 2.56, 23.58], [3.23, 5.44, 23.58], [4.12, 0.01, 23.35], [0.79, 5.93, 22.28], [0.79, 2.06, 22.28], [3.77, 3.99, 21.23], [4.79, 1.5, 21.24], [4.78, 6.49, 21.24], [6.25, 4.0, 20.49], [0.72, 0.01, 20.5], [2.09, 2.49, 19.82], [2.09, 5.5, 19.82], [3.22, 0.01, 19.73]], "largest_force_eV_per_A": 0.018}, "run_times": ["structure search with the learned potential PET-MAD and D3 (72 atoms): 117 s on 16 vCPUs (AMD EPYC).", "r²SCAN+rVV10 relaxation of a slab in our DFT code, 7 runs (32 to 72 atoms): 67 to 382 s each on 16 vCPUs (Intel Xeon).", "r²SCAN+rVV10 single point of a slab in our DFT code, 7 runs (32 to 72 atoms): 53 to 312 s each on 16 vCPUs (Intel Xeon)."]}